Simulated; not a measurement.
{"formula": "AuGeP", "space_group": "R3m", "property": "band gap under pressure", "method": {"name": "r²SCAN, from cells of slightly less and more volume with the shape and atoms relaxed, at 0 K", "program": "dft", "known_error": "In our tests of r²SCAN on nine mostly stiff crystals without moments, the gap's dE/d ln V was on average 1.0 eV from the measured one and its dE/dP 7 meV per GPa, though a soft crystal's error per GPa can be many times that."}, "notes": ["The slopes leave out spin–orbit coupling, which can change them.", "The remaining notes are on the crystal's structure and ground state.", "With spin–orbit coupling a gap in r²SCAN is usually too narrow, so it needn't be nearer the real one than the gap without."], "caution": "The crystal's structure or ground state is in some doubt; see the notes after the results.", "structure": {"cell": {"a": 3.599, "c": 17.493}, "sites": [["Au", "3a", 0, 0, 0], ["Ge", "3a", 0, 0, 0.1384], ["P", "3a", 0, 0, 0.8667]], "relaxed_in": "r²SCAN", "starting_structure": "a guess, made by putting other elements into another crystal's structure, and relaxing or resizing it with learned potentials"}, "values": {"gap_slope_with_pressure_meV_per_GPa": -61.7, "gap_slope_with_log_volume_eV": 4.17, "least_direct_gap_slope_with_log_volume_eV": 2.43, "hydrostatic_bulk_modulus_GPa": 67.6}, "ground_state": {"method": "r²SCAN", "program": "dft", "energy_above_hull_meV_per_atom": 52, "band_gap_eV": 0.97, "band_gap_with_spin_orbit_eV": 0.82, "magnetic_order": "none"}, "notes_on_the_results": {"notes": ["With 2% less and more volume (steps of 0.02 in ln V), and the shape and atoms relaxed, the pressure changes by +1.41 and −1.29 GPa, which is a bulk modulus of 67.6 GPa. Each 1% of volume changes a by 0.45% and c by 0.10%.", "The r²SCAN gap changes by −90 meV when squeezed and by +77 meV when stretched, so dE/d ln V is 4.17 eV and dE/dP is −61.7 meV per GPa.", "The least direct gap changes by −50 meV when squeezed and by +47 meV when stretched, so its dE/d ln V is 2.43 eV and its dE/dP is −35.9 meV per GPa.", "The remaining notes are on the crystal's structure and ground state.", "The crystal lies 52 meV per atom above another structure of this formula, one from our own calculations in space group Cc.", "At its size, the gap in r²SCAN is typically 20 to 40% too narrow, by our tests, and can be under half the real one."]}, "run_times": {"this_property": ["r²SCAN relaxation in a fixed cell, 5 runs (3 atoms, 784 k-points): from 8 s to 15 s (both of those: 3 steps) on 4 vCPUs (Intel Xeon), summing to 58 s.", "r²SCAN single point with band energies, 3 runs (3 atoms, 196 k-points, bands at 38 k-points): 4 to 6 s each on 4 vCPUs (Intel Xeon), summing to 16 s.", "Together these used 4.9 vCPU-minutes."]}}